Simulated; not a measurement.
{"formula": "SrSeO4", "space_group": "P2_1/c", "property": "point defect", "of": {"defect": "Ni on Sr's site"}, "method": {"name": "r²SCAN supercell at one k-point, searched from several starting structures in PBEsol, corrected for its size, and set against HSE06's band edges", "program": "VASP 6.6.1, with our DFT code for the band edges and the permittivity, and pydefect 0.10.1 for the correction", "known_error": "Twenty-nine levels of Ti to Cu, nearly all in tetrahedral semiconductors, were 0.2 eV from measured ones on average, but both in gaps of over 3.5 eV were 0.8 too high; formation energies were 0.5 eV off for Schottky and Frenkel pairs, nearly all in halides, and a like calculation of neutral oxygen vacancies was 0.8 eV off."}, "notes": ["Charges from +2 to −4 were calculated, in a supercell of 72 atoms whose images lie 10.1 Å apart. There, at one mean-value k-point, away from Γ, VASP relaxed 43 defect structures with PBEsol, and then, with r²SCAN, the best at each charge that the defect held. A relaxation stops, often at its first step in the second functional, once it is predicted to gain under 4 meV more in the first or 8 meV in the second, and that gain is counted. One that runs out of steps may have up to 50 meV left. The size correction (after Kumagai and Oba) uses a static permittivity of 7.4 to 9.6 by axis.", "An electron that might trap itself beside it wasn't sought. Only the nearest neighbours are listed, so longer bonds may be left out.", "The remaining notes are on the crystal's structure and ground state.", "The gap in r²SCAN is typically 20 to 30% too narrow, by our tests."], "caution": "Some of these results are doubtful; see the notes after them.", "values": {"stable_charges": null, "transition_levels": null, "formation_energy_with_fermi_level_at_valence_band_top_eV": null, "formation_energy_with_fermi_level_in_mid_gap_eV": null}, "structure": {"cell": {"a": 6.871, "b": 7.355, "c": 8.665, "beta": 127.03}, "sites": [["Sr", "4e", 0.1787, 0.1567, 0.2795], ["Se", "4e", 0.3085, 0.665, 0.1935], ["O", "4e", 0.1165, 0.6621, 0.6148], ["O", "4e", 0.1913, 0.5047, 0.2469], ["O", "4e", 0.3287, 0.6099, 0.0194], ["O", "4e", 0.4108, 0.2152, 0.1241]], "relaxed_in": "r²SCAN", "starting_structure": "a measured one from the Crystallography Open Database"}, "ground_state": {"method": "r²SCAN", "program": "our DFT code", "energy_above_hull_meV_per_atom": 0, "magnetic_order": "none"}, "notes_on_the_results": {"notes": ["The band edges are HSE06's, by our DFT code, 6.0 eV apart. Aligned by the mean electrostatic potential, HSE06's valence-band top lies 0.84 eV below r²SCAN's, and its conduction-band bottom 0.48 eV above r²SCAN's, whose gap is 4.65 eV with the supercell's settings. Unless it is said below, a deep level stays put while those edges move, so its depth changes by that edge's shift.", "The defect's levels aren't settled, since at a charge of −2 a run didn't finish or didn't settle, and at a charge of −4 the whole cell rearranged. Started from the same rearrangement, the perfect supercell gains nothing that matters in PBEsol, so the rearrangement is the defect's own, and reaches too far for this cell.", "The study goes on without counting those runs of the defect, so none of the numbers below is settled. As the Fermi level rises through the gap, the defect's charge goes from +2 to +1, then 0, then −3, then −4. (+2/+1) lies 0.26 eV above the valence-band top and 5.70 eV below the conduction-band bottom. (+1/0) lies 1.07 eV above the valence-band top and 4.90 eV below the conduction-band bottom. (0/−3) lies 4.63 eV above the valence-band top and 1.33 eV below the conduction-band bottom. It takes more than one electron at once (negative U), and there the charge −1 lies 0.06 eV higher and −2 lies 0.28 eV higher. (−3/−4) lies 4.93 eV above the valence-band top and 1.04 eV below the conduction-band bottom.", "At a charge of 0, with two unpaired electrons and 87% of the atoms' spin on one Ni, it has 5 O at 1.94 to 2.16 Å, where Sr had 9 O at 2.57 to 2.99 Å (of which 4 O are now 3.13 to 3.55 Å away), and lies 0.9 Å off the site. At a charge of +1, with one unpaired electron and 76% of the atoms' spin on one Ni, it has 5 O at 1.88 to 2.06 Å, where Sr had 9 O at 2.57 to 2.99 Å (of which 4 O are now 3.13 to 3.65 Å away), and lies 1.0 Å off the site. At a charge of +2, it has 5 O at 1.81 to 1.97 Å, where Sr had 9 O at 2.57 to 2.99 Å (of which 4 O are now 3.06 to 3.73 Å away), and lies 1.1 Å off the site, and 3 O atoms have moved 0.6 to 0.8 Å towards the defect's site. At a charge of −3, with three unpaired electrons and 88% of the atoms' spin on one Ni and one O, it has 5 O at 1.79 to 2.35 Å, where Sr had 9 O at 2.57 to 2.99 Å (of which 4 O are now 2.97 to 3.64 Å away), and lies 0.9 Å off the site, and 2 O atoms have moved 1.4 Å off their sites. At a charge of −4, with two unpaired electrons and 78% of the atoms' spin on one Ni, it has 4 O at 1.75 to 3.04 Å, where Sr had 9 O at 2.57 to 2.99 Å (of which 5 O are now 3.00 to 3.86 Å away), and lies 1.0 Å off the site, and one O atom has moved 1.1 Å towards the defect's site.", "Formation energy, not settled: 1.94 eV with the Fermi level in mid-gap (0.61 eV at the valence-band top and −3.10 eV at the conduction-band bottom), with chemical potentials, counted from the elements at 0 K, of −1.48 eV for Ni and −6.65 eV for Sr, in equilibrium with solid SrSeO₃ from the Materials Project and solid Sr₂Ni(SeO₃)₃ from the Materials Project. By these energies the crystal can't form from O₂ at 1000 K and 1 bar (−1.10 eV for O), so the growth that needs the least of that gas is taken, whether or not it is the best. Where the energy is below zero, the defect would form until it had moved the Fermi level.", "At a charge of −3 the defect can capture a hole from the valence-band top, which frees 4.35 eV. Its luminescence isn't settled, since its levels aren't, so these numbers are only for information. The atoms then move, by 12.2 amu^½ Å in mass-weighted distance, and give 1.44 eV to phonons, so the emission peaks at 2.92 eV. Of that relaxation, 0.25 eV is the correction for the cell's size, mostly for the ions' polarisation beyond it. The motion and its forces are only those within the cell. By the forces that set off that motion, the phonons' mean energy is 34 meV, and so the Huang–Rhys factor is 42. That makes the band 0.52 eV wide at half its height in the cold, and 0.69 eV at 300 K. The two states' parabolas cross 1.5 eV up, which is the classical barrier to capture without light. Any error in HSE06's gap passes into these energies. This capture is at the level (−2/−3), 4.35 eV above the valence-band top and 1.61 eV below the conduction-band bottom. That isn't among the levels above, since the state at a charge of −2 misses being stable by 0.28 eV where it comes nearest. In that state, with two unpaired electrons and 76% of the atoms' spin on one Ni, it has 5 O at 1.74 to 3.00 Å, where Sr had 9 O at 2.57 to 2.99 Å (of which 4 O are now 3.16 to 3.56 Å away), and lies 0.8 Å off the site, and one O atom has moved 1.1 Å towards the defect's site.", "At a charge of −2 and −4 at least one starting structure didn't settle, or rearranged the whole cell, and is left out. Where Ni has a partly filled d or f shell, its levels are less sure, since r²SCAN misplaces such a shell. That near the valence-band top, and at so high a charge, (+2/+1) may not lie in the gap at all, given the error of the correction for the cell's size."]}, "run_times": {"this_property": ["Our DFT code, r²SCAN single point (24 atoms, 36 k-points): 11 s on 4 vCPUs (AMD EPYC).", "Our DFT code, HSE06 single point with band energies (24 atoms, 20 k-points, bands at 1 k-point): 1.7 min on 16 vCPUs (Intel Xeon).", "Our DFT code, r²SCAN single point with band energies (24 atoms, 60 k-points, bands at 4 k-points): 24 s on 4 vCPUs (Intel Xeon Platinum 8488C).", "Our DFT code, r²SCAN DFPT Γ-point phonons, permittivity and Born charges with their ground state (24 atoms, 36 k-points, further k-points of its own for the field's response): 53 s on 16 vCPUs (AMD EPYC).", "pydefect, finite-size charge corrections, 43 runs: 1 to 5 s each on 4 vCPUs, summing to 1.8 min.", "Its runs, timed or not, include those on the perfect crystal, and any on an element, but not those behind its hull of competing phases."]}}